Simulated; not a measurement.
{"property": "hyperfine couplings of a paramagnetic defect, as ESR and ENDOR would see them", "host": "zinc-blende GaP", "formula": "GaP", "defect": "Mg on a site of Ga next to Mg on a site of Ga", "symbol": "Mg_Ga–Mg_Ga", "charge": -1, "spin_S": "1/2", "method": "Every coupling is calculated by DFT, and not measured, in the plane-wave PAW program VASP 6.6.1 (a patched build), with the tensors as in Szász, Hornos, Marsman and Gali (Phys. Rev. B 88, 075202). Each is under its method's name: the screened hybrid HSE06; DD-PBE0, an unscreened hybrid with a share of 1/ε∞ = 0.107 of exact exchange (with ε∞ from r²SCAN in our DFT code); the meta-GGA r²SCAN; or the GGA PBEsol. With less exact exchange a trapped carrier tends to spread further. The cell has 216 sites, on r²SCAN's lattice from our DFT code, with one mean-value k-point, a cutoff of 405 eV and the PAW files Ga_GW, Mg_pv and P_GW. The starting structure and the spin came from an earlier search over sites, shapes and spins, in r²SCAN and HSE06 in our DFT code. HSE06 relaxed it at that spin, aiming at forces under 0.05 eV/Å. Each method was then made self-consistent at that one structure and spin, from HSE06's orbitals. To show the one k-point's error, which is probably smaller in the hybrids, PBEsol was also run on a 2×2×2 Monkhorst–Pack mesh. It leaves out the frozen core's polarisation at Ga, Mg and P. No quadrupole coupling is given for Ga, as the field gradient there depends too much on the PAW file or on spin–orbit coupling. The calculation is scalar-relativistic, with no spin–orbit coupling, and so has no g shift and no orbital term. It has no vibrations either. Nuclear spins, moments and abundances are from EasySpin's table, after Stone (IAEA INDC(NDS)-0658 and 0650).", "lab_check": "For nuclei other than transition-metal guests' own, the method passed its check against 73 measured couplings of 45 centres: HSE06's median error in a coupling's size was 7%, with 65 within 30%. DD-PBE0's was 7%, r²SCAN's 10% and PBEsol's 19%. HSE06's median error in 16 measured quadrupole couplings' sizes was 8%, and 58 of 71 centres had the point group of their source's model. Signs weren't checked, and many of the measured values were read from abstracts or from others' tables. Another 8 measured centres have no finished calculation.", "known_error": "In tests in HSE06 on a few centres, the largest coupling of the atom with the most spin changed by up to 7% in a cell twice as large (5 centres, in SiC, AlN, Si₃N₄ and HfO₂), by up to 3% with a higher cutoff and finer grids (9 centres), and by under 1% when relaxed further (10). In the first two of those tests, weaker couplings changed by up to 11% and 6%. All of those were at the Γ point. For five more centres in smaller cells of InGaZnO₄, In₂O₃ and ZnO, three of them at a mean-value point, the higher cutoff and finer grids changed none by over 4%. In narrower gaps the spin reaches further, and the errors are larger: for Se⁺ in Si, in PBEsol, 512 sites on a mesh changed the nearest Si's coupling by about 20%, and a weaker one by over a factor of two. Each PAW file was tested on a few small radicals or free ions, against all-electron X2C in PySCF in the same functional, with the coupling's operator by our own code. Each isotope below has VASP's error in a for the worst test with s-like spin, and for the worst with pure p or d spin, whose a comes from polarisation alone, where there was such a test. Those errors are percentages of the all-electron HSE06 value, and a positive one lies on the side away from zero. With p or d spin, much of r²SCAN's and PBEsol's difference from HSE06 in a is this error in the core's treatment, so b and the atoms' spins compare the functionals more fairly. The field gradients weren't tested in that way. Quadrupole couplings of B, Zn, Ga, Ge and In may be somewhat off. Searching 61 defects again, with three times the random moves, found a lower state at 7 of their 183 stable charges (4%).", "definitions": "Couplings are for H = S·A·I, with the state's whole spin S, and include the sign of the isotope's magnetic moment. The isotropic part a is the contact term. The axial part b is half of the dipolar principal value of largest size, so an axial tensor has a + 2b along its axis and a − b across it. At g = 2, 28.0 MHz splits a line by 1 mT. Vzz is the electric field gradient's principal value of largest size, and η is |Vxx − Vyy|/|Vzz|. In the methods other than HSE06, b and Vzz are from the principal values whose axes lie nearest to HSE06's. An atom's spin is the net spin, in electrons, of all the space that is nearer to it than to any other atom, so a vacancy's is shared among its neighbours. The parts by angular momentum are those within its PAW sphere, which misses much of a diffuse orbital and can take in some of a neighbour's. Places are in Å from the defect's middle. They and the axes are in the Cartesian frame of the primitive cell below. A small v is a vacancy.", "notes": ["In HSE06 14% of the net spin lies on the half of the cell's atoms that are furthest from the defect and from its main spins, so its couplings probably depend on the cell's size."], "structure_in_HSE06": {"in_words": "One Mg lies on a 4-fold site of Ga, with 4 P at 2.45 to 2.49 Å. One Mg lies on a 4-fold site of Ga, with 4 P at 2.45 to 2.50 Å. Those two atoms are 3.79 Å apart.", "atoms_as_element_x_y_z_spin": ["Mg -1.34 0.00 1.34 0.03", "Mg 1.34 0.00 -1.34 0.03", "P 0.08 1.38 2.78 0.01", "P -2.78 1.38 -0.08 0.01", "P 2.78 1.38 0.08 0.01", "P -0.08 1.38 -2.78 0.01", "P 2.75 -1.48 -2.75 0.09", "P -2.75 -1.48 2.75 0.09", "P 0.00 -1.62 0.00 0.34"]}, "spin_on_all_atoms_by_element": {"HSE06": {"Ga": 0.03, "Mg": 0.06, "P": 0.91}, "DD-PBE0": {"Ga": 0.06, "Mg": 0.05, "P": 0.89}, "r²SCAN": {"Ga": 0.04, "Mg": 0.05, "P": 0.91}, "PBEsol": {"Ga": 0.09, "Mg": 0.04, "P": 0.86}, "PBEsol on the mesh": {"Ga": 0.1, "Mg": 0.04, "P": 0.86}}, "isotopes": {"²⁵Mg": {"I": "5/2", "γ/2π_MHz/T": -2.608, "Q_barn": 0.199, "natural_abundance_percent": 10.0, "tests_on_radicals": {"with s-like spin": {"all_electron_a_in_HSE06_MHz": -177, "VASP's_error_percent": {"HSE06": 0, "r²SCAN": -6, "PBEsol": 0}}, "VASP's_error_in_b_in_HSE06_percent": 1}}, "³¹P": {"I": "1/2", "γ/2π_MHz/T": 17.251, "natural_abundance_percent": 100.0, "tests_on_radicals": {"with s-like spin": {"all_electron_a_in_HSE06_MHz": 1159, "VASP's_error_percent": {"HSE06": 2, "r²SCAN": -4, "PBEsol": 3}}, "with pure p spin": {"all_electron_a_in_HSE06_MHz": 131, "VASP's_error_percent": {"HSE06": 14, "r²SCAN": -21, "PBEsol": 31}}, "VASP's_error_in_b_in_HSE06_percent": -1}}, "⁶⁹Ga": {"I": "3/2", "γ/2π_MHz/T": 10.248, "Q_barn": 0.171, "natural_abundance_percent": 60.108, "tests_on_radicals": {"with s-like spin": {"all_electron_a_in_HSE06_MHz": 1783, "VASP's_error_percent": {"HSE06": 1, "r²SCAN": -4, "PBEsol": 1}}, "with pure p spin": {"all_electron_a_in_HSE06_MHz": -310, "VASP's_error_percent": {"HSE06": 6, "r²SCAN": 39, "PBEsol": 2}}, "VASP's_error_in_b_in_HSE06_percent": 3}}}, "about_the_shells": "No symmetry was imposed on the runs. The approximate point group has those of the crystal's operations that keep the nearby atoms within 0.07 Å (0.2 Å in a flexible network, if its bonds match), and the main spins and their couplings within 15%, in HSE06 or on a mesh if one was run. Spins and tensors are averaged over it, since the supercell and its k-point often have less symmetry than the defect. Where they split like nuclei by more than that, the group found is too low. A shell is the nuclei of one element that lie about as far from the defect's middle and whose principal values match within about 5% of the largest, by symmetry or by chance. Its values are their mean, and its place, neighbours and axis are those of one of them. Only the defect's own atoms, those with the most spin and the most strongly coupled are given, and none that lies nearly as close to the defect's image in the next cell. The values are for one frozen structure, whose spin can be gathered on fewer atoms than ESR finds. A real centre that hops or tunnels between like distortions shows their average, and one on another of the host's sites may differ.", "approximate_point_group": "C2v", "shells": [{"nucleus": "²⁵Mg", "count": 2, "role": "the defect's own", "place_Å": "-1.34 0.00 1.34", "from_the_nearest_atom_with_the_most_spin_Å": 2.49, "neighbours": "4 P at 2.45 to 2.49 Å", "spin_on_each_atom": {"HSE06": 0.03, "DD-PBE0": 0.026, "r²SCAN": 0.025, "PBEsol": 0.022, "PBEsol on the mesh": 0.022}, "spin_in_its_sphere_in_HSE06": {"s": -0.001, "p": 0.005, "d": 0.003}, "isotropic_a_MHz": {"HSE06": 3.3, "DD-PBE0": 2.2, "r²SCAN": 1.33, "PBEsol": 0.82, "PBEsol on the mesh": 0.71}, "axial_b_MHz": {"HSE06": -1.08, "DD-PBE0": -0.85, "r²SCAN": -0.82, "PBEsol": -0.64, "PBEsol on the mesh": -0.57}, "principal_values_in_HSE06_MHz": [4.39, 4.37, 1.14], "axis_of_b_in_HSE06": "-0.65 0.40 0.65", "quadrupole_coupling_eQVzz/h_MHz": {"HSE06": 6.12, "DD-PBE0": 5.31, "r²SCAN": 5.17, "PBEsol": 4.54, "PBEsol on the mesh": 4.28}, "η_in_HSE06": 0.24}, {"nucleus": "³¹P", "count": 1, "role": "the one with the most spin in HSE06", "place_Å": "0.00 -1.62 0.00", "neighbours": "2 Ga at 2.30 to 2.31 Å and 2 Mg at 2.49 to 2.50 Å", "spin_on_each_atom": {"HSE06": 0.338, "DD-PBE0": 0.26, "r²SCAN": 0.25, "PBEsol": 0.194, "PBEsol on the mesh": 0.181}, "spin_in_its_sphere_in_HSE06": {"s": 0.006, "p": 0.195, "d": 0.001}, "isotropic_a_MHz": {"HSE06": 55.6, "DD-PBE0": 33.3, "r²SCAN": 80.7, "PBEsol": 33.7, "PBEsol on the mesh": 33.8}, "axial_b_MHz": {"HSE06": 127, "DD-PBE0": 98.2, "r²SCAN": 91.9, "PBEsol": 72.4, "PBEsol on the mesh": 63.1}, "principal_values_in_HSE06_MHz": [311, -73.1, -70.6], "axis_of_b_in_HSE06": "-0.71 0.00 0.71"}, {"nucleus": "³¹P", "count": 2, "place_Å": "2.75 -1.48 -2.75", "from_the_nearest_atom_with_the_most_spin_Å": 3.89, "neighbours": "3 Ga at 2.33 to 2.35 Å and 1 Mg at 2.48 Å", "spin_on_each_atom": {"HSE06": 0.092, "DD-PBE0": 0.083, "r²SCAN": 0.082, "PBEsol": 0.071, "PBEsol on the mesh": 0.063}, "spin_in_its_sphere_in_HSE06": {"s": 0.003, "p": 0.056}, "isotropic_a_MHz": {"HSE06": 45.6, "DD-PBE0": 33.2, "r²SCAN": 52.6, "PBEsol": 30.8, "PBEsol on the mesh": 28.6}, "axial_b_MHz": {"HSE06": 37.2, "DD-PBE0": 33.5, "r²SCAN": 31.9, "PBEsol": 28.0, "PBEsol on the mesh": 23.4}, "principal_values_in_HSE06_MHz": [120, 9.09, 7.73], "axis_of_b_in_HSE06": "-0.67 0.30 0.67"}, {"nucleus": "⁶⁹Ga", "count": 2, "place_Å": "1.38 -2.84 1.38", "from_the_nearest_atom_with_the_most_spin_Å": 2.31, "neighbours": "4 P at 2.31 to 2.37 Å", "spin_on_each_atom": {"HSE06": -0.002, "DD-PBE0": 0.001, "r²SCAN": -0.001, "PBEsol": 0.003, "PBEsol on the mesh": 0.003}, "spin_in_its_sphere_in_HSE06": {"s": -0.003, "p": -0.007, "d": 0.009}, "isotropic_a_MHz": {"HSE06": -48.5, "DD-PBE0": -36.0, "r²SCAN": -36.3, "PBEsol": -24.3, "PBEsol on the mesh": -22.8}, "axial_b_MHz": {"HSE06": -1.26, "DD-PBE0": -1.09, "r²SCAN": -1.39, "PBEsol": -0.99, "PBEsol on the mesh": -0.91}, "principal_values_in_HSE06_MHz": [-51.0, -47.7, -46.7], "axis_of_b_in_HSE06": "0.63 -0.44 0.63"}, {"nucleus": "³¹P", "count": 2, "place_Å": "-5.45 -1.42 5.45", "from_the_nearest_atom_with_the_most_spin_Å": 7.71, "neighbours": "4 Ga at 2.36 to 2.37 Å", "spin_on_each_atom": {"HSE06": 0.024, "DD-PBE0": 0.025, "r²SCAN": 0.025, "PBEsol": 0.024, "PBEsol on the mesh": 0.017}, "spin_in_its_sphere_in_HSE06": {"s": 0.001, "p": 0.016}, "isotropic_a_MHz": {"HSE06": 8.36, "DD-PBE0": 6.59, "r²SCAN": 14.8, "PBEsol": 8.04, "PBEsol on the mesh": 7.51}, "axial_b_MHz": {"PBEsol": 10.0, "PBEsol on the mesh": 6.83}, "principal_values_in_HSE06_MHz": [29.5, -2.43, -1.99], "axis_of_b_in_HSE06": "-0.70 -0.18 0.70"}, {"nucleus": "³¹P", "count": 4, "place_Å": "0.00 -4.18 -2.76", "from_the_nearest_atom_with_the_most_spin_Å": 3.76, "neighbours": "4 Ga at 2.35 to 2.37 Å", "spin_on_each_atom": {"HSE06": 0.024, "DD-PBE0": 0.023, "r²SCAN": 0.022, "PBEsol": 0.02, "PBEsol on the mesh": 0.019}, "spin_in_its_sphere_in_HSE06": {"s": 0.001, "p": 0.016}, "isotropic_a_MHz": {"HSE06": 6.13, "DD-PBE0": 4.36, "r²SCAN": 10.6, "PBEsol": 5.46, "PBEsol on the mesh": 5.48}, "axial_b_MHz": {"DD-PBE0": 10.1, "r²SCAN": 9.62, "PBEsol": 8.75, "PBEsol on the mesh": 7.51}, "principal_values_in_HSE06_MHz": [27.6, -4.77, -4.45], "axis_of_b_in_HSE06": "-0.56 0.44 0.70"}, {"nucleus": "⁶⁹Ga", "count": 4, "place_Å": "-4.10 -2.79 1.37", "from_the_nearest_atom_with_the_most_spin_Å": 4.47, "neighbours": "4 P at 2.33 to 2.37 Å", "spin_on_each_atom": {"HSE06": -0.002, "DD-PBE0": 0.0, "r²SCAN": -0.001, "PBEsol": 0.001, "PBEsol on the mesh": 0.001}, "spin_in_its_sphere_in_HSE06": {"s": -0.001, "p": -0.002, "d": 0.003}, "isotropic_a_MHz": {"HSE06": -19.6, "DD-PBE0": -16.3, "r²SCAN": -17.1, "PBEsol": -11.5, "PBEsol on the mesh": -10.8}, "axial_b_MHz": {"HSE06": -0.56, "DD-PBE0": -0.55, "r²SCAN": -0.69, "PBEsol": -0.53, "PBEsol on the mesh": -0.47}, "principal_values_in_HSE06_MHz": [-20.7, -19.5, -18.5]}, {"nucleus": "⁶⁹Ga", "count": 2, "caution": "Some of these results are doubtful; see the notes after them.", "place_Å": "-4.08 -0.07 4.07", "from_the_nearest_atom_with_the_most_spin_Å": 5.97, "neighbours": "4 P at 2.35 to 2.37 Å", "spin_on_each_atom": {"HSE06": 0.01, "DD-PBE0": 0.009, "r²SCAN": 0.009, "PBEsol": 0.009, "PBEsol on the mesh": 0.008}, "spin_in_its_sphere_in_HSE06": {"s": -0.001, "p": 0.009, "d": 0.004}, "isotropic_a_MHz": {"HSE06": -13.7, "DD-PBE0": -11.3, "r²SCAN": -9.59, "PBEsol": -4.71, "PBEsol on the mesh": -1.09}, "axial_b_MHz": {"HSE06": 4.64, "DD-PBE0": 4.14, "r²SCAN": 3.89, "PBEsol": 3.53, "PBEsol on the mesh": 2.75}, "principal_values_in_HSE06_MHz": [-18.7, -18.0, -4.38], "axis_of_b_in_HSE06": "-0.63 0.44 0.63", "notes_on_the_results": {"caution": ["Between the one k-point and the mesh, PBEsol differs by over a third in this shell's largest hyperfine coupling, so every method is rough there."]}}], "agreement_between_methods": {"about": "Each is against HSE06. The overlap is 1 − Σ|s − s′|/Σ(|s| + |s′|) over all atoms, and is 1 where their spins are the same. The counts and the mean are over the shells above that have a principal value of 5 MHz or more in HSE06, and the mean is of the changes' sizes, in the principal value whose axis lies nearest to that of HSE06's largest.", "DD-PBE0": {"overlap_of_the_atoms'_spins": 0.89, "shells_with_the_same_sign_of_a": "7 of 7", "same_strongest_shell": true, "mean_change_in_the_largest_principal_value_percent": 17}, "r²SCAN": {"overlap_of_the_atoms'_spins": 0.87, "shells_with_the_same_sign_of_a": "7 of 7", "same_strongest_shell": true, "mean_change_in_the_largest_principal_value_percent": 15}, "PBEsol": {"overlap_of_the_atoms'_spins": 0.78, "shells_with_the_same_sign_of_a": "7 of 7", "same_strongest_shell": true, "mean_change_in_the_largest_principal_value_percent": 34}}, "host_crystal": {"space_group": "F-43m", "primitive_cell_Å": ["2.7260 -2.7260 0.0000", "-2.7260 0.0000 -2.7260", "2.7260 2.7260 0.0000"], "supercell_matrix": [[-3, -6, -3], [-3, 0, 3], [-3, 0, -3]], "nearest_image_Å": 16.4}, "run_times": ["a rough start in PBEsol or PBEsol+U, an HSE06 relaxation, and the couplings in HSE06 and then in the three other methods, and in PBEsol on a mesh, in VASP (216 atoms): 9,734 s on 32 vCPUs (AMD EPYC)."]}